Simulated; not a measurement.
{"formula": "CaRuF5", "space_group": "C2/c", "property": "refractive index and optical absorption", "method": {"name": "r²SCAN by independent particles, moved to HSE06's gap, without excitons, local fields, phonons or spin–orbit coupling", "program": "dft", "known_error": "We have no test on magnets, and in our tests on 54 other crystals with direct gaps over 1.2 eV, it missed the refractive index measured below the gap by 3% on average."}, "notes": ["The onsets share the error of HSE06's gap. In our one test on a magnet of a 4d or 5d metal HSE06's gap was about 2 eV wider than the measured one, and in 44 magnetic insulators of 3d metals it missed by 0.7 eV on average.", "The remaining notes are on the crystal's structure and ground state.", "r²SCAN can choose the wrong magnetic order, or give one to a crystal that really has none."], "caution": "Some of these results are doubtful; see the notes after them.", "values": {"refractive_index_at_long_wavelengths": 1.57, "electronic_permittivity": 2.46, "refractive_index_at_589_nm": 1.59, "refractive_index_at_589_nm_by_polarisation": {"along b": 1.57, "nearly perpendicular to the bc plane": 1.59, "at 5° from c": 1.63}, "birefringence_at_long_wavelengths": 0.039, "birefringence_at_589_nm": 0.06, "abbe_number": null, "onset_of_direct_absorption_at_1_per_μm_eV": 2.69, "onset_above_band_gap_eV": 0.02, "onset_of_direct_absorption_at_10_per_μm_eV": 4.1, "direct_absorption_at_589_nm_per_μm": 0, "efficiency_of_an_ideal_solar_cell_0.5_μm_thick_by_direct_absorption_percent": 3.7}, "structure": {"cell": {"a": 9.15, "b": 6.576, "c": 7.714, "beta": 114.95}, "sites": [["Ca", "4e", 0, 0.4579, 0.25], ["Ru", "4a", 0, 0, 0], ["F", "4e", 0, 0.1017, 0.25], ["F", "8f", 0.0106, 0.2995, 0.9697], ["F", "8f", 0.2351, 0.0201, 0.6216]], "relaxed_in": "r²SCAN", "starting_structure": "a calculated one from the Open Quantum Materials Database"}, "ground_state": {"method": "r²SCAN", "program": "dft", "energy_above_hull_meV_per_atom": 35, "magnetic_order": "antiferromagnetic"}, "notes_on_the_results": {"notes": ["Every transition is moved up by 1.87 eV, which makes the least direct gap 2.69 eV, as in HSE06. That is also its band gap, to within 0.02 eV.", "The transition across r²SCAN's least direct gap is forbidden or nearly so: its Kane energy 2|p|²/m is under 0.01 eV. No transition at that point up to 3.0 eV higher has a mean Kane energy of 1 eV.", "Some polarisation reaches 1 per μm at 2.69 eV, and each has done so by 3.25 eV. But they don't all reach it at once until 4.12 eV.", "Up to 10 eV, the mean ε₂, smoothed by 0.1 eV, has peaks of 1.2 at 4.3 eV, 0.24 at 5.8 eV, 1.7 at 7.2 eV and 0.61 at 7.8 eV.", "The mean index rises by 0.0346 from 656 to 486 nm, for an Abbe number of 17.2, which doesn't count, since the crystal absorbs at or near those wavelengths.", "Sunlight (AM1.5G) offers 4.3 mA/cm² above the band gap of 2.67 eV, of which a film 500 nm thick on a mirror, with no reflection at its front, absorbs 1.7. With only the radiative loss of a perfect absorber with that gap, a film's efficiency would be 3.7%. That is as uncertain as the absorption near the edge.", "The shift exceeds the gap that it corrects, so the strength of the absorption near the edge is uncertain. Where that absorption is strong, the index is uncertain too, even at long wavelengths. In a magnet one shift for all transitions is crude, and those within an ion's own shell, which colour many such crystals, are missing.", "The remaining notes are on the crystal's structure and ground state.", "The crystal's relaxation moved far from the starting structure.", "Without a U, the gap in r²SCAN of a compound with moments on an open d shell can be several times too narrow.", "The ground state leaves out spin–orbit coupling, which is strong on Ru, and can change or remove the moments, and with them the order and any gap."]}, "run_times": {"this_property": ["HSE06 single point with band energies (28 atoms, 24 k-points, bands at 6 k-points, spin-polarised): 96 s on 16 vCPUs (AMD EPYC).", "r²SCAN single point with independent-particle optics (28 atoms, 96 k-points, 48-point k-mesh for the optics, 250 bands, k·p interpolation between the k-points, spin-polarised): 89 s on 16 vCPUs (AMD EPYC).", "r²SCAN single point with independent-particle optics (28 atoms, 96 k-points, 1 k-point for the optics, 77 empty bands, spin-polarised): 58 s on 16 vCPUs (AMD EPYC).", "Together these used 65 vCPU-minutes."]}}